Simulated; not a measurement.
{"formula": "Ba3PuRe2N8", "space_group": "P-3m1", "property": "Bader charges", "method": {"name": "r²SCAN, with Bader's analysis of the density", "program": "our DFT code", "known_error": "In our tests on over 100 crystals, our DFT code's and VASP's mean charges of an element differed by 0.01 e in the median, and by about 0.3 e at most, in perchlorates, where our DFT code's match a calculation with all the electrons."}, "notes": ["Sites are numbered by element in the order of the structure's list, and are given only where an element's atoms differ by 0.05 e or more.", "A Bader charge is not an oxidation state: in a salt it's usually smaller, and in an alloy it also counts how the atoms share the space.", "Our own script averages the atoms' charges, and gives any maximum of the density on a bond between two like atoms of a non-metal or metalloid to those atoms.", "The values leave out spin–orbit coupling.", "The remaining notes are on the crystal's structure and ground state.", "A partly filled 5f shell has several states in r²SCAN, and a calculation can end in one that is up to 0.1 eV per atom above the lowest, with another gap and another ranking of the magnetic orders.", "r²SCAN puts the filled 5f levels of plutonium too high and the empty ones too low, so the real gap may be much wider than r²SCAN's.", "r²SCAN can choose the wrong magnetic order, or give one to a crystal that really has none."], "caution": "The crystal's structure or ground state is in some doubt; see the notes after the results.", "values": {"mean_charges_e": {"Ba": 1.52, "Pu": 2.2, "Re": 2.22, "N": -1.4}, "charges_of_unlike_sites_e": {"Ba1": 1.59, "Ba2": 1.49, "N1": -1.26, "N2": -1.45}, "mean_basin_volumes_Å3": {"Ba": 24.8, "Pu": 16.3, "Re": 12.7, "N": 16.6}}, "structure": {"cell": {"a": 6.078, "c": 7.771}, "sites": [["Ba", "1a", 0, 0, 0], ["Ba", "2d", "1/3", "2/3", 0.3281], ["Pu", "1b", 0, 0, 0.5], ["Re", "2d", "1/3", "2/3", 0.7703], ["N", "2d", "1/3", "2/3", 0.9956], ["N", "6i", 0.1708, 0.8292, 0.6856]], "relaxed_in": "r²SCAN", "starting_structure": "a calculated one from the Alexandria database"}, "ground_state": {"method": "r²SCAN", "program": "our DFT code", "energy_above_hull_meV_per_atom": 0, "magnetic_order": "antiferromagnetic", "kind_of_order_is_decided_in_this_method": false}, "notes_on_the_results": {"notes": ["The remaining notes are on the crystal's structure and ground state.", "The ground state's moments on plutonium are the spins alone, without the orbital moments that spin–orbit coupling brings. The real moments on plutonium, and their order, may be quite different, or they may vanish.", "The magnetic order is undecided, since the lowest states are too close to rank with confidence.", "The gap depends on the order: in r²SCAN and on the same k-points, another state, with a net moment of 4.0 μB per formula unit, has a gap that is 0.14 eV narrower."]}, "run_times": {"this_property": ["Our DFT code, r²SCAN single point with Bader charges (28 atoms, 72 k-points, spin-polarised): 2.1 min on 16 vCPUs (Intel Xeon)."]}}